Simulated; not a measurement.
{"subject": "A step of wet etching: the Si–Si bond of SiH(OH)–SiH₂ in the ring SiH(OH)(SiH₂)₃, attacked in water by H₂O₂, as an oxidant, with 3 further water molecules", "context": "The cluster is a free molecule that stands for one site of amorphous silicon, with no lattice to hold it. The etchant is met in peroxide baths. Clusters and etchants are crossed systematically, so this needn't be a workable etch, and one step's rate isn't a film's etch rate.", "cluster_smiles": "O[SiH:1]1[SiH2][SiH2][SiH2:2]1", "etchant_smiles": "[OH:3][OH:4]", "numbered_atoms": "1 is the centre, 2 leaves it, and 3 or an atom like it attacks, and parts from 4. Protons on N, O, S and halogens are free to move, so the names are of the starting forms.", "total_charge": 0, "method": {"search": "A learned potential (OrbMol-v2), with a correction for the solvent that we fitted to DFT, searched at random for the complexes, intermediates and saddles, with protons passing directly or by way of the other molecules. It kept only paths on which the named etchant breaks the named bond, though a water may bind the centre too, and which leave the cluster's other bonds whole. So an attack by another of the molecules, on another bond or on a capping group may be faster. Most of that search ran on a quicker network that we taught to copy the potential, which then refined the lowest. All structures are closed shells, so no path by way of radicals, or of the solid's own electrons and holes, was searched.", "structures_and_vibrations": "B3LYP-D4 in PySCF, in a C-PCM continuum of water with SMD's radii (but at least 2 Å for metals), then converged the lowest candidates, followed each saddle downhill to both its ends by relaxations in short steps, and gave the vibrations, by differences of its forces. Its basis is def2-SVP on H to F, and def2-TZVP on heavier atoms without the main groups' f functions, with diffuse functions on N, chalcogens and halogens. Every structure, vibration and energy here is from DFT or beyond. ", "energies": "Final energies are single points by PySCF, in the def2-TZVPD basis with density fitting, in SMD's continuum of water at 25 °C, with SMD18's radii for Br and I and at least 2 Å for each metal. Elements past Kr have def2's scalar-relativistic core potentials, and there is no other relativity, no spin–orbit coupling and no counterpoise correction. The second continuum is C-PCM, with 1.2 times the van der Waals radii (1.32 Å for H, and at least 2.4 Å for metals) and no surface tensions. The values in a vacuum are on the same structures. There most ions with two or more negative charges don't bind their last electrons, which only the basis holds in. CCSD(T) is a composite estimate of its basis limit in a vacuum, with ωB97M-V's solvation energy added: Hartree–Fock in quadruple zeta, MP2's correlation extrapolated from triple and quadruple zeta (both by PySCF), and Psi4's DLPNO-CCSD(T) less its local MP2 in triple zeta, with its normal cut-offs, but for a tight one on pairs and looser ones on triples. The bases are jun-cc-pV(n+d)Z for H, B to F and Al to Cl, cc-pwCVnZ for the d block, and aug-cc-pwCVnZ less its highest diffuse shell for the heavier p block, with core potentials from Cu on. The d block's outer cores and the heavier p block's d shells are correlated, and other cores are frozen. On 14 small reactions of ours, the local approximation was 0.014 eV (0.6% of their mean size) from canonical CCSD(T) on average, and at most 0.04 eV (3%), and bound every complex a little too weakly.", "charges_and_bond_orders": "Charges, Wiberg's bond orders (both in intrinsic atomic orbitals) and frontier levels are ωB97M-V's in SMD. Atoms are numbered by their lines in that point's own structure, and angles are in degrees.", "free_energies": "A free energy adds to each method's energy the zero-point and thermal terms of a rigid rotor and harmonic oscillator, with Grimme's free-rotor entropy for soft modes, at 1 mol/L. Each state is the lowest arrangement that was found for it, with no symmetry number or entropy of conformers, so values are for one bond. Changes of conformer and of hydrogen bonds, the moves of protons away from an intermediate's centre or within the reactants' and products' complexes, and a metal's uptake of water are all taken to be fast.", "barriers_and_rates": "The barrier is the largest rise in free energy along the path, from the separate reactants, their complex, or any intermediate that is reached before that rise's top. B3LYP-D4, with estimated thermal terms, judges which minima off the path are so reached. But where such a minimum seemed deep enough to raise the barrier, and its way in lay within about 30 kJ/mol of that top, ωB97M-V at 25 °C settles it for all methods. Every method's barrier is along the path that is lowest by ωB97M-V, which needn't be its own lowest. Rates are Eyring's, with no tunnelling or recrossing. The continuum is that of pure water at 25 °C at every temperature, which is a rough stand-in for a hot or concentrated bath, and its own entropy is counted in the energy. Bringing molecules together costs a gas's entropy here, so a barrier from the separate reactants probably grows too fast with temperature, by roughly 15 kJ/mol in 100 K, and these rates give no reliable activation energy."}, "known_errors": "These calculations missed their check against measurements, in every method. On 31 measured rates of molecules in water, ωB97M-V's barriers are 13 kJ/mol (17%) off on average, which is over a hundredfold in rate. It orders 49 of 53 clearly different pairs of molecules' rates rightly, but its differences are about as far off as the measured ones are large. Against 19 etch rates of Si, Ge and their compounds, each taken as one site's barrier, it's 27 kJ/mol (30%) off, and orders only 16 of 21 clear pairs rightly, so it doesn't predict selectivities. Its 22 activation energies are 30 kJ/mol (51%) too low on average. No molecule tested an oxidation, fluoride's attack on Si, or any bond of Si or Ge but Si–O, and nothing tested HfO₂, ZrO₂, a low-k film or any III–V compound but AlN. For Si–Si and Si–H bonds, ωB97M-V's barriers are 4 kJ/mol (5%) off on average against five etch rates of silicon, in baths with no oxidant. In our oxidations by peroxides, ωB97M-V is on average 14 kJ/mol (about 12% of the barrier) above CCSD(T) at 100 highest saddles whose O–O is over 1.7 Å, by up to 49, but on average level with it at 292 shorter ones. So a barrier with a long O–O is probably too high, and its choice between two mechanisms with unlike O–O lengths is unreliable. The products' complex is the lowest oxidised form that was found, which may lie further steps beyond the last saddle. In our own tests, three new searches in place of the one, with an earlier and less thorough way of following them up, moved 102 barriers by 4 kJ/mol (6%) on average, 13 of them by over 10, and by at most 26. Converging and vibrating the structures again in a triple-zeta basis on every atom moved 21 smaller cases' barriers by 1.2 kJ/mol (1.4%) on average, and by at most 4. The forces leave out the grid's response. Adding it, on a finer grid, moved 34 structures' free energies by 0.3 kJ/mol on average (0.4% of a typical barrier), and by at most 3.", "separate_reactants": {"about": "The zero of every level is the cluster alone at 1 mol/L, and the etchant together with its waters at 1 mol/L, each in the continuum.", "cluster": {"centre": "Si2", "centre's_charge": 0.72, "centre's_neighbours": [{"atoms": "Si2–Si5", "group": "SiH₂(Si), which leaves", "length_ang": 2.368, "bond_order": 0.94, "charge": 0.16}, {"atoms": "Si2–O1", "group": "OH", "length_ang": 1.668, "bond_order": 0.75, "charge": -0.9, "hydrogen_bonds_accepted": 0, "angle_from_the_leaving_atom": 122}, {"atoms": "Si2–Si3", "group": "SiH₂(Si)", "length_ang": 2.367, "bond_order": 0.95, "charge": 0.16, "angle_from_the_leaving_atom": 88}, {"atoms": "Si2–H7", "group": "H", "length_ang": 1.486, "bond_order": 0.93, "charge": -0.14, "angle_from_the_leaving_atom": 110}], "highest_filled_eV": -8.789, "lowest_empty_eV": 0.401}, "etchant_with_its_waters": {"molecules": "H₂O₂ + 3 H₂O", "highest_filled_eV": -10.452}}, "mechanism": "oxidation in several steps", "lowest_path_found": [{"point": "the reactants' complex", "molecules": "Si₄H₈O + H₂O₂ + 3 H₂O", "free_energy_at_25_C_kJ_per_mol": {"ωB97M-V": 25.4, "PBE0-D3(BJ)": 21.8, "r²SCAN-D4": 19.8, "LC-ωPBE-D3(BJ)": 27.3, "CCSD(T)": 28.6, "ωB97M-V in C-PCM": 25.7}, "energy_without_thermal_terms_by_ωB97M-V_kJ_per_mol": -33.7, "centre": "Si2", "centre's_charge": 0.7, "centre's_neighbours": [{"atoms": "Si2–Si5", "group": "SiH₂(Si), which leaves", "length_ang": 2.365, "bond_order": 0.94, "charge": 0.16}, {"atoms": "Si2–O1", "group": "OH", "length_ang": 1.664, "bond_order": 0.75, "charge": -0.88, "hydrogen_bonds_accepted": 1, "angle_from_the_leaving_atom": 122}, {"atoms": "Si2–Si3", "group": "SiH₂(Si)", "length_ang": 2.364, "bond_order": 0.95, "charge": 0.17, "angle_from_the_leaving_atom": 88}, {"atoms": "Si2–H12", "group": "H", "length_ang": 1.487, "bond_order": 0.93, "charge": -0.14, "angle_from_the_leaving_atom": 109}]}, {"point": "saddle 1", "what": "Between the two ends of its descents, Si2–O7 forms and H21 moves from O7 to O8.", "unstable_mode_per_cm": "511i", "that_mode_mostly_changes": ["O7–H21", "O8–H21"], "free_energy_at_25_C_kJ_per_mol": {"ωB97M-V": 57.7, "PBE0-D3(BJ)": 51.7, "r²SCAN-D4": 40.7, "LC-ωPBE-D3(BJ)": 61.0, "CCSD(T)": 67.0, "ωB97M-V in C-PCM": 59.0}, "energy_without_thermal_terms_by_ωB97M-V_kJ_per_mol": 8.7, "note": "By ωB97M-V, with the thermal terms, it lies under a neighbouring minimum, and so is no barrier from that side.", "centre": "Si2", "centre's_charge": 0.81, "centre's_neighbours": [{"atoms": "Si2–Si5", "group": "SiH₂(Si), which leaves", "length_ang": 2.381, "bond_order": 0.9, "charge": 0.13}, {"atoms": "Si2–O1", "group": "OH", "length_ang": 1.714, "bond_order": 0.66, "charge": -0.86, "hydrogen_bonds_accepted": 1, "angle_from_the_leaving_atom": 130}, {"atoms": "Si2–Si3", "group": "SiH₂(Si)", "length_ang": 2.47, "bond_order": 0.8, "charge": 0.05, "angle_from_the_leaving_atom": 83}, {"atoms": "Si2–O7", "group": "O(O)", "length_ang": 1.964, "bond_order": 0.35, "charge": -0.46, "hydrogen_bonds_accepted": 1, "angle_from_the_leaving_atom": 89}, {"atoms": "Si2–H12", "group": "H", "length_ang": 1.491, "bond_order": 0.88, "charge": -0.18, "angle_from_the_leaving_atom": 114}], "other_changing_bonds": [{"atoms": "O7–H21", "length_ang": 1.248, "bond_order": 0.39}, {"atoms": "O8–H21", "length_ang": 1.175, "bond_order": 0.46}]}, {"point": "intermediate 1", "what": "an adduct", "molecules": "Si₄H₉O₃⁻ + H₃O⁺ + 2 H₂O", "free_energy_at_25_C_kJ_per_mol": {"ωB97M-V": 62.6, "PBE0-D3(BJ)": 56.7, "r²SCAN-D4": 44.5, "LC-ωPBE-D3(BJ)": 69.6, "CCSD(T)": 70.4, "ωB97M-V in C-PCM": 68.2}, "energy_without_thermal_terms_by_ωB97M-V_kJ_per_mol": 6.0, "centre": "Si2", "centre's_charge": 0.86, "centre's_neighbours": [{"atoms": "Si2–Si5", "group": "SiH₂(Si), which leaves", "length_ang": 2.392, "bond_order": 0.88, "charge": 0.12}, {"atoms": "Si2–O1", "group": "OH", "length_ang": 1.723, "bond_order": 0.64, "charge": -0.86, "hydrogen_bonds_accepted": 1, "angle_from_the_leaving_atom": 133}, {"atoms": "Si2–Si3", "group": "SiH₂(Si)", "length_ang": 2.497, "bond_order": 0.77, "charge": 0.03, "angle_from_the_leaving_atom": 81}, {"atoms": "Si2–O7", "group": "O(O)", "length_ang": 1.858, "bond_order": 0.43, "charge": -0.51, "hydrogen_bonds_accepted": 1, "angle_from_the_leaving_atom": 88}, {"atoms": "Si2–H12", "group": "H", "length_ang": 1.495, "bond_order": 0.86, "charge": -0.2, "angle_from_the_leaving_atom": 112}], "imaginary_modes_counted_as_real_per_cm": ["46i"]}, {"point": "saddle 2", "what": "Between the two ends of its descents, Si5–O6 forms, Si2–Si5 breaks, O6–O7 breaks, H11 moves from O1 to O7, H21 moves from O8 to O1, H24 moves from O9 to O10 and H25 moves from O10 to O8.", "unstable_mode_per_cm": "242i", "that_mode_mostly_changes": ["O6–O7", "Si5–O6"], "free_energy_at_25_C_kJ_per_mol": {"ωB97M-V": 79.8, "PBE0-D3(BJ)": 65.7, "r²SCAN-D4": 38.0, "LC-ωPBE-D3(BJ)": 94.4, "CCSD(T)": 84.2, "ωB97M-V in C-PCM": 85.9}, "energy_without_thermal_terms_by_ωB97M-V_kJ_per_mol": 25.8, "centre": "Si2", "centre's_charge": 0.9, "centre's_neighbours": [{"atoms": "Si2–Si5", "group": "SiH₂(Si), which leaves", "length_ang": 2.499, "bond_order": 0.7, "charge": 0.1}, {"atoms": "Si2–O1", "group": "OH", "length_ang": 1.723, "bond_order": 0.62, "charge": -0.89, "hydrogen_bonds_accepted": 1, "angle_from_the_leaving_atom": 155}, {"atoms": "Si2–Si3", "group": "SiH₂(Si)", "length_ang": 2.409, "bond_order": 0.85, "charge": 0.1, "angle_from_the_leaving_atom": 81}, {"atoms": "Si2–O6", "group": "O(O)", "length_ang": 1.795, "bond_order": 0.53, "charge": -0.53, "hydrogen_bonds_accepted": 1, "angle_from_the_leaving_atom": 77}, {"atoms": "Si2–H12", "group": "H", "length_ang": 1.495, "bond_order": 0.87, "charge": -0.2, "angle_from_the_leaving_atom": 97}], "other_changing_bonds": [{"atoms": "Si5–O6", "length_ang": 2.734, "bond_order": 0.11}, {"atoms": "O6–O7", "length_ang": 1.573, "bond_order": 0.87}, {"atoms": "O9–H24", "length_ang": 1.103, "bond_order": 0.53}, {"atoms": "O10–H24", "length_ang": 1.349, "bond_order": 0.3}]}, {"point": "the products' complex", "molecules": "Si₄H₁₀O₃ + 3 H₂O", "free_energy_at_25_C_kJ_per_mol": {"ωB97M-V": -536.3, "PBE0-D3(BJ)": -516.4, "r²SCAN-D4": -532.3, "LC-ωPBE-D3(BJ)": -531.1, "CCSD(T)": -539.7, "ωB97M-V in C-PCM": -541.6}, "energy_without_thermal_terms_by_ωB97M-V_kJ_per_mol": -600.9, "centre": "Si2", "centre's_charge": 1.23, "centre's_neighbours": [{"atoms": "Si2–Si5", "group": "SiH₂(O)(Si), which leaves", "length_ang": 4.402, "bond_order": 0, "charge": 0.87}, {"atoms": "Si2–O1", "group": "OH", "length_ang": 1.651, "bond_order": 0.77, "charge": -0.93, "hydrogen_bonds_accepted": 0}, {"atoms": "Si2–Si3", "group": "SiH₂(Si)", "length_ang": 2.351, "bond_order": 0.93, "charge": 0.14}, {"atoms": "Si2–O6", "group": "OH", "length_ang": 1.66, "bond_order": 0.75, "charge": -0.9, "hydrogen_bonds_accepted": 1}, {"atoms": "Si2–H12", "group": "H", "length_ang": 1.485, "bond_order": 0.88, "charge": -0.18}]}], "barrier": {"at_25_C_kJ_per_mol": {"ωB97M-V": 79.8, "PBE0-D3(BJ)": 65.7, "r²SCAN-D4": 44.5, "LC-ωPBE-D3(BJ)": 94.4, "CCSD(T)": 84.2, "ωB97M-V in C-PCM": 85.9}, "range_over_the_methods_kJ_per_mol": 49.9, "that_range_as_percent_of_ωB97M-V's_barrier": 63, "by_ωB97M-V_it_runs": "from the separate reactants to saddle 2", "its_parts_by_ωB97M-V_kJ_per_mol": {"energy_in_a_vacuum": -12.4, "the_continuum": 38.1, "zero_point_energy": -2.1, "thermal_enthalpy": -3.1, "minus_T_times_entropy": 59.2}, "the_same_rise_by_the_structures'_B3LYP-D4_kJ_per_mol": 76.2}, "rates": [{"celsius": 25, "barrier_by_ωB97M-V_kJ_per_mol": 79.8, "log10_of_the_rate_per_second_with_1_mol_per_L_of_etchant": {"ωB97M-V": -1.2, "PBE0-D3(BJ)": 1.3, "r²SCAN-D4": 5.0, "LC-ωPBE-D3(BJ)": -3.7, "CCSD(T)": -2.0, "ωB97M-V in C-PCM": -2.2}, "log10_of_the_dilute_rate_constant_from_the_separate_reactants_by_ωB97M-V_L_per_mol_s": -1.2}, {"celsius": 80, "barrier_by_ωB97M-V_kJ_per_mol": 91.3, "log10_of_the_rate_per_second_with_1_mol_per_L_of_etchant": {"ωB97M-V": -0.6, "PBE0-D3(BJ)": 1.4, "r²SCAN-D4": 4.7, "LC-ωPBE-D3(BJ)": -2.8, "CCSD(T)": -1.3, "ωB97M-V in C-PCM": -1.5}}], "another_path": {"mechanism": "oxidation in one step", "points": ["the reactants' complex", {"point": "saddle 3", "what": "Between the two ends of its descents, Si2–O6 forms, Si5–O6 forms, Si2–Si5 breaks, O6–O7 breaks, H11 moves from O1 to O7, H19 moves from O6 to O9, H21 moves from O8 to O10, H24 moves from O9 to O8 and H25 moves from O10 to O1.", "unstable_mode_per_cm": "224i", "that_mode_mostly_changes": ["O6–O7", "Si5–O6"], "free_energy_at_25_C_kJ_per_mol": {"ωB97M-V": 81.2, "PBE0-D3(BJ)": 67.3, "r²SCAN-D4": 40.2, "LC-ωPBE-D3(BJ)": 95.8, "CCSD(T)": 86.0, "ωB97M-V in C-PCM": 87.2}, "energy_without_thermal_terms_by_ωB97M-V_kJ_per_mol": 26.3, "centre": "Si2", "centre's_charge": 0.9, "centre's_neighbours": [{"atoms": "Si2–Si5", "group": "SiH₂(Si), which leaves", "length_ang": 2.502, "bond_order": 0.7, "charge": 0.09}, {"atoms": "Si2–O1", "group": "OH", "length_ang": 1.724, "bond_order": 0.62, "charge": -0.89, "hydrogen_bonds_accepted": 1, "angle_from_the_leaving_atom": 156}, {"atoms": "Si2–Si3", "group": "SiH₂(Si)", "length_ang": 2.407, "bond_order": 0.85, "charge": 0.1, "angle_from_the_leaving_atom": 81}, {"atoms": "Si2–O6", "group": "O(O)", "length_ang": 1.795, "bond_order": 0.53, "charge": -0.53, "hydrogen_bonds_accepted": 1, "angle_from_the_leaving_atom": 77}, {"atoms": "Si2–H12", "group": "H", "length_ang": 1.495, "bond_order": 0.87, "charge": -0.2, "angle_from_the_leaving_atom": 97}], "other_changing_bonds": [{"atoms": "Si5–O6", "length_ang": 2.739, "bond_order": 0.11}, {"atoms": "O6–O7", "length_ang": 1.569, "bond_order": 0.87}, {"atoms": "O6–H19", "length_ang": 1.531, "bond_order": 0.18}, {"atoms": "O8–H24", "length_ang": 1.349, "bond_order": 0.3}, {"atoms": "O9–H19", "length_ang": 1.03, "bond_order": 0.65}, {"atoms": "O9–H24", "length_ang": 1.103, "bond_order": 0.53}]}, "the products' complex"], "barrier_at_25_C_kJ_per_mol": {"ωB97M-V": 81.2, "PBE0-D3(BJ)": 67.3, "r²SCAN-D4": 40.2, "LC-ωPBE-D3(BJ)": 95.8, "CCSD(T)": 86.0, "ωB97M-V in C-PCM": 87.2}}, "net_reaction": {"about": "That bond's reaction with the neutral reagent, between separate molecules in the continuum with no explicit water, each at 1 mol/L but for water, which is pure. The path's own products may differ from these, as by taking up water. Against eight measured equilibria, ωB97M-V's net reactions are 28 kJ/mol (109%) too favourable for the four in which HF replaces a borate's OH, and 6 (47%) off on average for the rest.", "smiles": "OO + O[SiH]1[SiH2][SiH2][SiH2]1 >> O + O[SiH]1O[SiH2][SiH2][SiH2]1", "free_energy_at_25_C_kJ_per_mol": {"ωB97M-V": -549.3, "PBE0-D3(BJ)": -523.1, "r²SCAN-D4": -537.2, "LC-ωPBE-D3(BJ)": -543.1, "CCSD(T)": -558.1, "ωB97M-V in C-PCM": -550.9}, "energy_without_thermal_terms_by_ωB97M-V_kJ_per_mol": -568.9}, "other_saddles_or_held_points": {"about": "These are the structures' own B3LYP-D4 energies, with no thermal terms, above the reactants' complex. None is on the paths above.", "list": [{"between": ["the products' complex", "an adduct"], "is_a_saddle": true, "energy_kJ_per_mol": 55.7, "changing_bonds_ang": ["Si–Si 2.49", "Si–O 2.71", "O–O 1.62"]}, {"between": ["intermediate 1", "an adduct"], "is_a_saddle": true, "energy_kJ_per_mol": 68.9, "changing_bonds_ang": ["O–H 1.30", "O–H 1.13"]}]}, "starts_in_the_search": 8108, "series": ["SiH(OH) in a ring of SiH₂, in which what changes is the ring's size", "SiH(OH)–SiH₂ in the ring SiH(OH)(SiH₂)₃ with each etchant"], "structures_ang": {"the separate cluster": ["O -2.357 -1.635 0.413", "Si -1.235 -0.634 -0.308", "Si 1.055 -1.220 -0.429", "Si 1.514 1.101 -0.388", "Si -0.582 1.422 0.666", "H -2.179 -1.935 1.318", "H -1.766 -0.391 -1.676", "H 1.549 -2.042 -1.565", "H 1.513 -1.834 0.849", "H 2.722 1.540 0.358", "H 1.542 1.685 -1.756", "H -0.415 1.286 2.140", "H -1.359 2.657 0.380"], "the reactants' complex": ["O -0.218 -1.429 0.434", "Si 0.685 -0.552 1.522", "Si 3.041 -0.432 1.366", "Si 2.860 1.695 2.391", "Si 0.642 1.812 1.570", "O -2.879 0.474 0.225", "O -2.858 -0.953 0.022", "O -0.050 -0.984 -2.186", "O -1.411 1.404 -1.841", "O -2.600 -1.762 -2.647", "H -0.040 -1.294 -0.539", "H 0.304 -1.061 2.866", "H 3.882 -1.482 1.999", "H 3.470 -0.256 -0.050", "H 2.905 1.600 3.875", "H 3.809 2.745 1.938", "H -0.396 2.518 2.367", "H 0.669 2.387 0.196", "H -2.360 0.827 -0.553", "H -1.936 -1.202 0.298", "H -0.889 -1.404 -2.508", "H 0.660 -1.270 -2.780", "H -0.786 0.667 -2.024", "H -0.855 2.134 -1.527", "H -2.825 -1.480 -1.731", "H -2.823 -2.705 -2.683"], "saddle 1": ["O -1.632 -0.255 1.436", "Si -0.264 -1.124 0.878", "Si 1.287 -0.872 2.783", "Si 3.060 -1.242 1.274", "Si 1.620 -0.353 -0.357", "O -2.653 -1.675 -0.631", "O -1.280 -1.215 -0.801", "O -1.676 0.833 -2.029", "O -2.169 2.160 0.192", "O 0.417 1.676 -3.440", "H -1.646 -0.099 2.392", "H -0.352 -2.610 0.965", "H 1.475 0.501 3.351", "H 1.240 -1.798 3.958", "H 3.336 -2.686 1.030", "H 4.359 -0.542 1.469", "H 1.789 -0.667 -1.806", "H 1.676 1.134 -0.221", "H -2.925 -1.164 0.161", "H -1.491 2.802 0.454", "H -1.433 -0.168 -1.463", "H -0.872 1.153 -2.534", "H 1.081 0.972 -3.511", "H -1.981 1.353 0.728", "H -1.849 1.482 -1.282", "H 0.881 2.404 -2.995"], "intermediate 1": ["O -1.369 0.156 1.612", "Si -0.156 -0.936 1.060", "Si 1.660 -0.328 2.662", "Si 3.204 -1.274 1.155", "Si 1.639 -0.714 -0.506", "O -2.669 -1.581 -0.005", "O -1.281 -1.272 -0.380", "O -1.771 0.611 -1.984", "O 0.237 1.453 -3.401", "O -2.208 2.189 -0.017", "H -1.201 0.520 2.493", "H -0.276 -2.329 1.587", "H 2.040 1.116 2.811", "H 1.709 -0.891 4.050", "H 3.348 -2.751 1.294", "H 4.565 -0.686 1.016", "H 1.628 -1.408 -1.829", "H 1.832 0.742 -0.798", "H -2.852 -0.878 0.652", "H 1.065 1.452 -2.893", "H -1.500 -0.206 -1.391", "H -0.967 0.915 -2.527", "H -3.146 2.378 0.141", "H 0.413 0.880 -4.166", "H -1.988 1.337 -1.292", "H -1.956 1.505 0.655"], "saddle 2": ["O 1.561 -1.027 -1.104", "Si -0.150 -0.828 -1.041", "Si -0.219 1.414 -1.919", "Si -2.565 1.382 -1.865", "Si -2.316 -0.086 -0.040", "O -0.307 -1.888 0.399", "O 0.810 -2.978 0.589", "O 2.931 0.833 0.301", "O 0.101 -0.784 2.672", "O 1.068 1.392 2.090", "H 1.830 -1.865 -0.680", "H -0.722 -1.650 -2.151", "H 0.485 1.798 -3.182", "H 0.200 2.418 -0.890", "H -3.169 0.718 -3.054", "H -3.281 2.666 -1.630", "H -2.178 0.760 1.186", "H -3.429 -1.043 0.241", "H 0.767 -1.317 3.142", "H 0.338 -3.759 0.248", "H 2.475 0.165 -0.278", "H 3.159 1.570 -0.286", "H -0.093 -1.251 1.775", "H 0.544 0.197 2.430", "H 1.780 1.240 1.394", "H 0.380 1.921 1.653"], "the products' complex": ["O 1.351 0.755 -1.590", "Si 1.553 -0.790 -1.044", "Si 0.006 -2.278 -2.004", "Si -2.192 -1.568 -1.564", "Si -2.446 -1.213 0.747", "O 1.284 -0.876 0.591", "O -1.243 -0.187 1.284", "O 1.475 3.104 1.283", "O 2.706 0.801 2.055", "O -0.609 2.064 -0.204", "H 0.589 1.265 -1.218", "H 2.964 -1.125 -1.362", "H 0.236 -2.359 -3.474", "H 0.199 -3.643 -1.436", "H -2.439 -0.288 -2.284", "H -3.180 -2.572 -2.049", "H -3.723 -0.533 1.076", "H -2.392 -2.507 1.480", "H 1.848 -0.290 1.184", "H -0.307 -0.482 1.127", "H 1.132 3.649 2.008", "H 0.679 2.822 0.773", "H 2.593 0.677 3.009", "H 2.268 1.667 1.846", "H -1.003 1.352 0.353", "H -1.352 2.555 -0.585"], "saddle 3": ["O 1.141 -1.368 -1.289", "Si -0.459 -1.031 -0.742", "Si -0.805 0.961 -2.048", "Si -3.020 1.106 -1.286", "Si -2.220 0.054 0.665", "O -0.134 -1.708 0.888", "O 0.987 -2.802 0.978", "O 1.721 1.769 1.165", "O 1.032 -0.140 2.540", "O 2.861 0.697 -0.969", "H 1.536 -2.103 -0.781", "H -1.349 -2.045 -1.386", "H -0.516 1.025 -3.514", "H -0.094 2.127 -1.434", "H -3.963 0.246 -2.053", "H -3.626 2.459 -1.147", "H -1.733 1.130 1.583", "H -3.193 -0.757 1.459", "H 0.511 -0.770 1.912", "H 0.433 -3.603 1.001", "H 2.178 1.391 0.352", "H 0.935 2.232 0.830", "H 0.422 0.149 3.242", "H 1.326 0.739 1.943", "H 2.284 -0.096 -1.130", "H 3.743 0.341 -0.779"]}, "run_times": ["search by a learned potential (OrbMol-v2) plus a model of solvation (26 atoms): 911 s on 32 vCPUs (AMD EPYC).", "convergence of saddles, with the descents to their ends, by B3LYP-D4 in C-PCM water, in PySCF, 5 runs (26 atoms): 527 to 1,718 s each on 8 vCPUs (AMD EPYC, Intel Xeon).", "relaxation of the lowest candidates by B3LYP-D4 in C-PCM water, in PySCF, 3 runs (26 atoms): 398 to 442 s each on 8 vCPUs (AMD EPYC, Intel Xeon).", "vibrations by B3LYP-D4 in C-PCM water, in PySCF, 8 runs (13 to 26 atoms): 102 to 1,091 s each on 16 vCPUs (AMD EPYC, Intel Xeon).", "def2-TZVPD single points in PySCF, in four functionals in SMD water, and in ωB97M-V also in C-PCM and a vacuum, 13 runs (3 to 26 atoms): 18 to 1,359 s each on 4 vCPUs (AMD EPYC, Intel Xeon).", "search by a learned potential (OrbMol-v2) plus a model of solvation, 3 runs (13 to 14 atoms): 25 to 121 s each on 16 vCPUs (AMD EPYC).", "relaxation of the lowest candidates by B3LYP-D4 in C-PCM water, in PySCF, 5 runs (3 to 14 atoms): 17 to 156 s each on 4 vCPUs (AMD EPYC, Intel Xeon).", "vibrations by B3LYP-D4 in C-PCM water, in PySCF, 3 runs (3 to 13 atoms): 7 to 184 s each on 4 vCPUs (AMD EPYC, Intel Xeon).", "search by a learned potential (OrbMol-v2) plus a model of solvation, 2 runs (3 to 4 atoms): 10 to 60 s each on 4 vCPUs (AMD EPYC)."]}